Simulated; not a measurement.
{"formula": "Bi2W2O9", "space_group": "Pbcn", "property": "surface energy and band edges", "of": {"face": "(0 1 0)", "termination": "half a plane of O, with O (out of 3 O) at 1.20 Å, half a plane of W at 1.50 Å, 2 Bi at 1.64 Å, 2 O (out of 3 O) at 1.90 Å, 4 O at 2.69 Å, 2 O at 2.82 Å, 2 O at 2.95 Å, half a plane of O at 3.11 Å and 3 O at 3.89 Å beneath it as cut"}, "method": {"name": "r²SCAN on a slab", "program": "dft"}, "notes": ["The cut isn't flat, but goes round some atoms.", "The cut breaks 6.1 Bi–O (2.26 to 2.52 Å) and 6.1 W–O (2.15 Å) bonds per nm², besides 6.1 Bi–O (3.00 Å) contacts, for the two new faces together.", "The slab is bare and stoichiometric. A learned potential (PET-OMat) chose its cut and starting positions, from which r²SCAN relaxed it, with its middle held.", "The values leave out spin–orbit coupling."], "caution": "Some of these results are doubtful; see the notes after them.", "values": {"surface_energy_J_per_m2": null, "ionisation_energy_eV": null, "electron_affinity_eV": null}, "structure": {"cell": {"a": 23.837, "b": 5.437, "c": 5.458}, "sites": [["Bi", "8d", 0.1963, 0.2282, 0.134], ["W", "8d", 0.0764, 0.2543, 0.6666], ["O", "4c", 0, 0.6911, 0.25], ["O", "8d", 0.0655, 0.0423, 0.4256], ["O", "8d", 0.0879, 0.4695, 0.9937], ["O", "8d", 0.1514, 0.1809, 0.7269], ["O", "8d", 0.2498, 0.0121, 0.414]], "relaxed_in": "r²SCAN", "starting_structure": "a measured one from the Crystallography Open Database", "slab": {"atoms": 156, "thickness_A": 16.3, "surface_cell": {"a": 5.46, "b": 23.84, "gamma": 90.0}}}, "ground_state": {"method": "r²SCAN", "program": "dft", "energy_above_hull_meV_per_atom": 0, "magnetic_order": "none"}, "notes_on_the_results": {"notes": ["More than 3.5 Å below the face, neighbouring atoms move 0.5 Å against each other as the slab relaxes, so it may no longer be a piece of this crystal. So its figures are unreliable, and none is given as a value.", "The remaining notes are on the crystal's structure and ground state.", "Without spin–orbit coupling, a wide gap in r²SCAN of an oxide of Bi is typically within about 10% of the measured edge of absorption."], "on_the_method": {"known_error": "None applies, since it gives no value."}}, "run_times": {"this_property": ["The learned potential PET-OMat, first guess at the structure, which DFT may not use (52 atoms): 14 s on 4 vCPUs (AMD EPYC).", "The learned potential PET-OMat, screening and relaxations of candidate slabs, 4 runs: from 5.4 min (at most 128 atoms, 1 face) to 24 min (at most 200 atoms, 9 faces) on 16 vCPUs (AMD EPYC), summing to 46 min.", "r²SCAN relaxation in a fixed cell, 8 runs (cell with vacuum): from 31 s (52 atoms, 9 k-points, 9 steps) to 5.6 min (260 atoms, 3 k-points, 10 steps) on 16 vCPUs (AMD EPYC), summing to 17 min.", "r²SCAN single point, 13 runs: from 14 s (52 atoms, 9 k-points, cell with vacuum) to 3.1 min (260 atoms, 4 k-points, cell with vacuum) on 16 vCPUs (AMD EPYC), summing to 12 min.", "r²SCAN single point (52 atoms, 20 k-points): 20 s on 4 vCPUs (AMD EPYC).", "r²SCAN single point with band energies, 5 runs: from 11 s (52 atoms, 18 k-points, bands at 1 k-point) to 7.2 min (260 atoms, 4 k-points, bands at 13 k-points, cell with vacuum) on 16 vCPUs (AMD EPYC), summing to 15 min.", "HSE06 single point with band energies (52 atoms, 18 k-points, bands at 4 k-points): 67 s on 32 vCPUs (AMD EPYC).", "HSE06 single point, out of memory (156 atoms, 3 k-points, cell with vacuum): 74 s on 16 vCPUs (AMD EPYC).", "HSE06 single point (52 atoms, 9 k-points, cell with vacuum): 10 min on 16 vCPUs (AMD EPYC).", "HSE06 single point (104 atoms, 3 k-points, cell with vacuum): 43 min on 32 vCPUs (Intel Xeon).", "Together these used 51 vCPU-hours.", "These runs were for 4 cuts of its faces together."]}}